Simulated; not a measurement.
{"series": "Sn in place of Ti at the grain boundaries of TiSi2 (C54)", "what_changes": "the boundary", "about": "These values are gathered from the members' own records, and the series may have further members that aren't given here. A pair of members is compared in the methods that have both. The methods disagree on it if two put it in opposite orders, each by more than any stated margin, and it's otherwise too close to tell if one is within that margin. Signs are counted likewise. A percentage is null where the mean size is within the margin. Agreement between methods doesn't show that they're right.", "quantities": [{"quantity": "segregation energy, in eV: the guest's lowest form at the boundary less its lowest in the bulk, so negative where it's bound", "methods_and_checks": ["r²SCAN relaxations, from a learned potential's search, with the other methods as single points on those structures, scaled to their own lattices. They're at 0 K, with one guest in a small periodic cell. A guest is kept to its named sort of site, in the bulk too, though it may prefer another. In our tests on 6 cases in conducting compounds, twice the area moved the lowest segregation energy by 0.03 eV on average (3% of the mean size, and at most 0.05 eV), and the change in the work of separation by 0.02 eV on average (2% of the mean size, and at most 0.03 eV). Harder searches on other potentials found a form over 0.05 eV lower, in the bulk or at the boundary, in 1 of 20 random cases, and on the faces in 1 of 20. The wider cells were of NiAl, RuAl and TiN, the searches were in those, ZrN and TaN, and neither had a silicide or an antisite. The perfect crystal's energy, from which a segregation energy counts, is corrected to a cell of 384 sites, by r²SCAN's change there, in every method. Too few measurements could be compared to pass or fail our segregation energies in conducting compounds. Against the only one, a loosely measured free energy in NiAl, r²SCAN bound the guest too strongly, by 438% of the measured size."], "members": [{"member": "(011) twin boundary", "r²SCAN": -0.84, "PBEsol": -0.86, "RPBE": -0.79}, {"member": "(131) twin boundary", "r²SCAN": -0.48, "PBEsol": -0.5, "RPBE": -0.49}, {"member": "(113) twin boundary", "r²SCAN": -2.07, "PBEsol": -1.93, "RPBE": -1.88}], "agreement": {"margin": 0.05, "all methods": {"on_each_member's_sign": {"agree": 3, "disagree": 0}, "on_each_pair's_order": {"agree": 3, "disagree": 0}}, "PBEsol against r²SCAN": {"on_each_member's_sign": {"agree": 3, "disagree": 0}, "on_each_pair's_order": {"agree": 3, "disagree": 0}, "mean_difference": 0.0333, "mean_absolute_difference_as_percent_of_the_mean_size": 5.3, "mean_absolute_difference_in_changes_between_members_as_percent_of_their_mean_size": 10.1}, "RPBE against r²SCAN": {"on_each_member's_sign": {"agree": 3, "disagree": 0}, "on_each_pair's_order": {"agree": 3, "disagree": 0}, "mean_difference": 0.0767, "mean_absolute_difference_as_percent_of_the_mean_size": 7.4, "mean_absolute_difference_in_changes_between_members_as_percent_of_their_mean_size": 12.6}}}, {"quantity": "change in the ideal work of separation, in eV for each guest, when the boundary is parted into two free faces, with the guest in its lowest form on or just under either face", "methods_and_checks": ["r²SCAN relaxations, from a learned potential's search, with the other methods as single points on those structures, scaled to their own lattices. They're at 0 K, with one guest in a small periodic cell. A guest is kept to its named sort of site, in the bulk too, though it may prefer another. In our tests on 6 cases in conducting compounds, twice the area moved the lowest segregation energy by 0.03 eV on average (3% of the mean size, and at most 0.05 eV), and the change in the work of separation by 0.02 eV on average (2% of the mean size, and at most 0.03 eV). Harder searches on other potentials found a form over 0.05 eV lower, in the bulk or at the boundary, in 1 of 20 random cases, and on the faces in 1 of 20. The wider cells were of NiAl, RuAl and TiN, the searches were in those, ZrN and TaN, and neither had a silicide or an antisite. Too few measurements could be compared to pass or fail our changes to cohesion in conducting compounds. r²SCAN had the right sign for 0 of 2 guests that mechanical tests find to strengthen NiAl's boundaries, or for 2 of 2 with the guest left where the cut finds it. No other compound was checked."], "members": [{"member": "(011) twin boundary", "note": "Relaxed again without the guest, the host of the lowest form on the faces ends in another form, 0.18 eV below the clean parted cell in r²SCAN. The guest's energies there count from that host. If it takes that form only once the guest has gone, they're too high by as much. Relaxed again without the guest, the host of the form that the cut leaves ends in another form, 0.18 eV below the clean parted cell in r²SCAN. The guest's energies there count from that host. If it takes that form only once the guest has gone, they're too high by as much.", "r²SCAN": -3.15, "PBEsol": -3.08, "RPBE": -3.0}, {"member": "(131) twin boundary", "note": "A form that counts on the faces moves three or more of the host's atoms by over 0.6 Å in this narrow cell, so its energy may depend on the coverage. ", "r²SCAN": -3.11, "PBEsol": -2.97, "RPBE": -2.91}, {"member": "(113) twin boundary", "note": "So its faces are metastable, and the value of a guest that disturbs them is unsure by up to about 0.5 eV. ", "r²SCAN": -2.5, "PBEsol": -2.51, "RPBE": -2.45}], "agreement": {"margin": 0.05, "all methods": {"on_each_member's_sign": {"agree": 3, "disagree": 0}, "on_each_pair's_order": {"agree": 2, "disagree": 0, "too_close_to_tell": 1}}, "PBEsol against r²SCAN": {"on_each_member's_sign": {"agree": 3, "disagree": 0}, "on_each_pair's_order": {"agree": 2, "disagree": 0, "too_close_to_tell": 1}, "mean_difference": 0.0667, "mean_absolute_difference_as_percent_of_the_mean_size": 2.5, "mean_absolute_difference_in_changes_between_members_as_percent_of_their_mean_size": 23.1}, "RPBE against r²SCAN": {"on_each_member's_sign": {"agree": 3, "disagree": 0}, "on_each_pair's_order": {"agree": 2, "disagree": 0, "too_close_to_tell": 1}, "mean_difference": 0.133, "mean_absolute_difference_as_percent_of_the_mean_size": 4.6, "mean_absolute_difference_in_changes_between_members_as_percent_of_their_mean_size": 23.1}}}]}